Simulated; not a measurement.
{"material": "amorphous Hf₀.₈La₀.₂O₁.₉ on Si₃Ge", "family": "amorphous insulators on silicon, germanium and other cubic channels", "design": {"channel": "Si3Ge", "host": "Hf", "guest": "La", "share": 0.2, "nitrogen": 0}, "what": "one periodic stack of amorphous Hf₀.₈La₀.₂O₁.₉ and Si₃Ge(001), with two interfaces", "formula": "Hf32La8Ge24O92Si64", "method": "A stack is periodic, with two abrupt interfaces on Si₃Ge(001), and has no native oxide, interlayer, hydrogen or fixed charge. The insulator has just enough extra anions to take the electrons of the faces' cut bonds. The channel is an unstrained, ordered cell of eight atoms, and not a random alloy. The insulator was melted and quenched between the faces by the learned potential PET-MAD, with every mass set to 25 u, under restraints that keep the channel whole, its back bonds free of anions, the anions apart and the film unpolarised. Then r²SCAN relaxed it for up to about eight steps at one k-point, with the channel's inner planes held, and lined up the two sides by the potentials at their atoms. The insulator's edges are medians over 6 cells of the glass alone, which PET-MAD quenched and r²SCAN relaxed. They are from PBE0 with 1/ε∞ of exact exchange, in one snapshot of PET-MAD's zero-point and 300 K vibrations. The channel's edges are HSE06's at r²SCAN's lattice, with the valence edge raised as spin–orbit coupling raises r²SCAN's. The code is our DFT code, but for the channel's lattice and spin–orbit shift and the glass's ε∞, which are VASP's.", "check_against_measurements": {"summary": "This method failed its check, against internal photoemission from one group on 12 channels and photoemission from seven groups on silicon. Between channels, a change in the insulator's conduction edge over the channel's valence edge was 0.68 eV off (root mean square), where 0.5 was allowed and predicting no change gives 0.70. A change of insulator was 0.69 eV off for electrons, against 0.64, and 0.87 for holes, against 0.92. Without silica, both were about twice as far off as predicting no change. Against internal photoemission, the conduction edges of insulators other than silica lay 0.5 eV too low on silicon, on average, and 0.5 eV too high on germanium. Barriers for holes were 0.7 eV too high on average, and Al₂O₃'s and HfO₂'s on silicon 0.9 to 2.3 eV too high. Nine of the alloy channels weren't compared, SiGe among them. The channel's gap, which the barrier for electrons subtracts, is unchecked, as are the density, the permittivity and the bonds.", "properties": {}}, "caveats": ["The potential feels no long-range field, and it sets where the ions near the interface end up, and so the interface's dipole. Melting eight pairs again in r²SCAN moved their mean barriers by up to 0.7 eV, and the standard errors leave that out.", "A stack has a gap if r²SCAN gives it over 0.3 eV at its one k-point. The others are averaged in, and the mean is unsound if they are the majority.", "By our own rule, a cell is partly crystallised if its cations' strongest Bragg peak is over half a perfect crystal's. Glassy ones have 0.15 to 0.4 of it, and some lie between.", "The hybrid's gaps of these glasses can miss those of real films by about 2 eV either way. Silica's is 9.9 eV against a measured 8.9 (Afanas'ev and Stesmans, 2000)."], "against_photoemission": "This very pair wasn't compared. In the check's HfO₂ on Si, the insulator's conduction edge over the channel's valence edge is 0.65 eV below the median of 3 series of measurements (whose values span 0.1 eV), and the barrier for holes is 1.12 eV above the median of 6 series of measurements (whose values span 0.6 eV). In the check's Hf₀.₉Si₀.₁O₂ on Si, the insulator's conduction edge over the channel's valence edge is 0.25 eV below one group's measured value, and the barrier for holes is 0.63 eV above one group's measured value. This design may miss by another amount.", "this_stack": {"electron_barrier_ev": 1.401, "hole_barrier_ev": 3.914, "r2scan_gap_at_one_k_point_ev": 1.246}, "mean_of_all_stacks": {"electron_barrier_ev": 1.893, "hole_barrier_ev": 3.417, "percent_with_a_gap": 90.0}, "partly_crystallised": false, "strongest_bragg_peak_of_the_cations": 0.278, "mean_atom_of_the_channel_faces": {"bonds_to_insulator_anions": 2.125, "bonds_to_insulator_cations": 0.0, "bonds_along_the_face": 0.0, "share_with_under_four_bonds": 0.0}, "largest_force_left_ev_angstrom": 0.308, "quench_ps": 13.8, "structure_from_learned_potential": {"lattice_angstrom": [[10.99, 0.0, 0.0], [0.0, 10.99, 0.0], [0.0, 0.0, 30.8]], "sites_fractional": [["Si", 0.9769, 0.9799, 0.4502], ["Si", 0.2777, 0.2718, 0.45], ["Si", 0.9806, 0.4685, 0.4425], ["Si", 0.2901, 0.7694, 0.452], ["Si", 0.4861, 0.9819, 0.4402], ["Si", 0.7792, 0.2599, 0.452], ["Si", 0.4888, 0.4742, 0.4531], ["Si", 0.7772, 0.758, 0.4491], ["Ge", 0.1316, 0.366, 0.4022], ["Si", 0.3773, 0.1306, 0.402], ["Ge", 0.1275, 0.867, 0.4088], ["Si", 0.3858, 0.6211, 0.4065], ["Ge", 0.6283, 0.3656, 0.4073], ["Si", 0.8786, 0.1221, 0.4038], ["Ge", 0.6309, 0.8629, 0.4028], ["Si", 0.8788, 0.6202, 0.4019], ["Si", 0.001, 0.246, 0.3574], ["Ge", 0.2471, 0.0005, 0.3592], ["Si", 0.0027, 0.7485, 0.3587], ["Ge", 0.2526, 0.5039, 0.3586], ["Si", 0.5028, 0.2502, 0.3577], ["Ge", 0.7505, 0.0001, 0.3577], ["Si", 0.5006, 0.7446, 0.3577], ["Ge", 0.7464, 0.4985, 0.3583], ["Si", 0.1236, 0.1264, 0.3122], ["Si", 0.3764, 0.3736, 0.3122], ["Si", 0.1236, 0.6264, 0.3122], ["Si", 0.3764, 0.8736, 0.3122], ["Si", 0.6236, 0.1264, 0.3122], ["Si", 0.8764, 0.3736, 0.3122], ["Si", 0.6236, 0.6264, 0.3122], ["Si", 0.8764, 0.8736, 0.3122], ["Si", 0.9986, 0.0014, 0.2686], ["Si", 0.2514, 0.2486, 0.2686], ["Si", 0.9986, 0.5014, 0.2686], ["Si", 0.2514, 0.7486, 0.2686], ["Si", 0.4986, 0.0014, 0.2686], ["Si", 0.7514, 0.2486, 0.2686], ["Si", 0.4986, 0.5014, 0.2686], ["Si", 0.7514, 0.7486, 0.2686], ["Ge", 0.1236, 0.3736, 0.224], ["Si", 0.3764, 0.1264, 0.224], ["Ge", 0.1236, 0.8736, 0.224], ["Si", 0.3764, 0.6264, 0.224], ["Ge", 0.6236, 0.3736, 0.224], ["Si", 0.8764, 0.1264, 0.224], ["Ge", 0.6236, 0.8736, 0.224], ["Si", 0.8764, 0.6264, 0.224], ["Si", 0.9986, 0.2486, 0.1784], ["Ge", 0.2514, 0.0014, 0.1784], ["Si", 0.9986, 0.7486, 0.1784], ["Ge", 0.2514, 0.5014, 0.1784], ["Si", 0.4986, 0.2486, 0.1784], ["Ge", 0.7514, 0.0014, 0.1784], ["Si", 0.4986, 0.7486, 0.1784], ["Ge", 0.7514, 0.5014, 0.1784], ["Si", 0.1236, 0.1264, 0.1338], ["Si", 0.3764, 0.3736, 0.1338], ["Si", 0.1236, 0.6264, 0.1338], ["Si", 0.3764, 0.8736, 0.1338], ["Si", 0.6236, 0.1264, 0.1338], ["Si", 0.8764, 0.3736, 0.1338], ["Si", 0.6236, 0.6264, 0.1338], ["Si", 0.8764, 0.8736, 0.1338], ["Si", 0.0014, 0.0067, 0.0901], ["Si", 0.2501, 0.2532, 0.0906], ["Si", 0.0044, 0.4982, 0.0896], ["Si", 0.2522, 0.7493, 0.088], ["Si", 0.5056, 0.9985, 0.0908], ["Si", 0.7474, 0.2538, 0.0871], ["Si", 0.4985, 0.5075, 0.0874], ["Si", 0.7513, 0.7464, 0.0921], ["Ge", 0.1069, 0.3536, 0.044], ["Si", 0.3966, 0.1445, 0.0499], ["Ge", 0.1306, 0.8875, 0.0444], ["Si", 0.3793, 0.6342, 0.0402], ["Ge", 0.6258, 0.39, 0.0383], ["Si", 0.8818, 0.1305, 0.0447], ["Ge", 0.6075, 0.8475, 0.0481], ["Si", 0.8895, 0.6403, 0.0479], ["Si", 0.9371, 0.2601, 0.9852], ["Ge", 0.2803, 0.0182, 0.0049], ["Si", 0.9877, 0.7829, 0.0013], ["Ge", 0.2504, 0.4795, 0.002], ["Si", 0.4741, 0.2847, 0.9964], ["Ge", 0.762, 0.9669, 0.0133], ["Si", 0.4634, 0.7762, 0.9848], ["Ge", 0.7835, 0.516, 0.9959], ["O", 0.6682, 0.7396, 0.8656], ["O", 0.4389, 0.1735, 0.6483], ["O", 0.5395, 0.3919, 0.6817], ["O", 0.7406, 0.2023, 0.4996], ["Hf", 0.3885, 0.0394, 0.6014], ["O", 0.947, 0.5391, 0.6209], ["Hf", 0.9982, 0.5453, 0.5466], ["O", 0.1171, 0.436, 0.5753], ["O", 0.7794, 0.1607, 0.8049], ["O", 0.0381, 0.1328, 0.8592], ["Hf", 0.042, 0.5512, 0.8188], ["O", 0.2564, 0.1702, 0.5914], ["O", 0.0942, 0.7109, 0.6517], ["O", 0.5537, 0.52, 0.498], ["O", 0.8341, 0.2027, 0.7204], ["O", 0.8234, 0.2254, 0.9512], ["O", 0.2778, 0.7293, 0.503], ["O", 0.5366, 0.0554, 0.8934], ["O", 0.7658, 0.7219, 0.5846], ["Hf", 0.9884, 0.3158, 0.723], ["O", 0.3161, 0.2679, 0.7123], ["O", 0.5272, 0.5146, 0.9322], ["O", 0.2115, 0.218, 0.4917], ["O", 0.5148, 0.9517, 0.6442], ["O", 0.5555, 0.5222, 0.8488], ["O", 0.5798, 0.1567, 0.7256], ["O", 0.5246, 0.2488, 0.947], ["O", 0.9065, 0.4062, 0.9896], ["Hf", 0.3767, 0.9831, 0.9122], ["O", 0.3693, 0.7124, 0.9477], ["Hf", 0.6206, 0.8391, 0.6032], ["O", 0.0434, 0.2607, 0.9482], ["Hf", 0.581, 0.7305, 0.7157], ["O", 0.9657, 0.9788, 0.7768], ["O", 0.2135, 0.6, 0.7892], ["Hf", 0.1356, 0.9756, 0.8634], ["O", 0.8258, 0.485, 0.5501], ["O", 0.9013, 0.2461, 0.5969], ["O", 0.4562, 0.62, 0.6972], ["O", 0.6681, 0.0359, 0.9743], ["O", 0.7174, 0.7039, 0.7612], ["Hf", 0.2422, 0.2322, 0.6541], ["O", 0.8735, 0.8703, 0.4639], ["O", 0.532, 0.6995, 0.5714], ["O", 0.2039, 0.535, 0.6942], ["O", 0.9202, 0.7131, 0.7071], ["O", 0.0189, 0.4679, 0.7561], ["Hf", 0.44, 0.0489, 0.6999], ["O", 0.9213, 0.8693, 0.6309], ["Hf", 0.1184, 0.906, 0.6403], ["Hf", 0.8164, 0.3928, 0.6141], ["Hf", 0.6912, 0.3275, 0.7121], ["O", 0.3838, 0.8847, 0.4567], ["O", 0.5531, 0.0356, 0.4829], ["Hf", 0.2007, 0.6757, 0.9173], ["O", 0.6856, 0.438, 0.764], ["O", 0.007, 0.0302, 0.4989], ["La", 0.2061, 0.2857, 0.9084], ["O", 0.325, 0.3974, 0.6377], ["Hf", 0.8899, 0.0484, 0.8361], ["O", 0.9717, 0.898, 0.8669], ["Hf", 0.1688, 0.5417, 0.6275], ["Hf", 0.3754, 0.4577, 0.7034], ["Hf", 0.6952, 0.0566, 0.7631], ["Hf", 0.0987, 0.6668, 0.7258], ["La", 0.0824, 0.1968, 0.5483], ["O", 0.4901, 0.6656, 0.7856], ["O", 0.7651, 0.0194, 0.8854], ["Hf", 0.6677, 0.5878, 0.5433], ["O", 0.4942, 0.8844, 0.726], ["La", 0.2962, 0.2372, 0.7873], ["O", 0.7712, 0.9421, 0.7198], ["Hf", 0.1232, 0.0056, 0.745], ["La", 0.8715, 0.7447, 0.904], ["La", 0.885, 0.3923, 0.8996], ["La", 0.9203, 0.878, 0.548], ["Hf", 0.5239, 0.3803, 0.8933], ["O", 0.2262, 0.8669, 0.9042], ["O", 0.1723, 0.8318, 0.7232], ["O", 0.0999, 0.1953, 0.7549], ["O", 0.3925, 0.419, 0.7673], ["O", 0.6909, 0.2559, 0.6412], ["O", 0.455, 0.8495, 0.8692], ["O", 0.2664, 0.8905, 0.5948], ["O", 0.5165, 0.1824, 0.5706], ["O", 0.0395, 0.5326, 0.4848], ["O", 0.0461, 0.0184, 0.5943], ["O", 0.8739, 0.8665, 0.981], ["Hf", 0.5107, 0.6728, 0.9003], ["O", 0.266, 0.0902, 0.9526], ["O", 0.484, 0.9237, 0.5611], ["O", 0.0631, 0.6521, 0.8745], ["O", 0.2894, 0.6335, 0.5964], ["O", 0.4029, 0.9181, 0.9792], ["O", 0.3373, 0.6304, 0.8714], ["O", 0.0528, 0.7274, 0.9581], ["O", 0.3187, 0.0463, 0.7509], ["O", 0.6858, 0.306, 0.8843], ["O", 0.0777, 0.3002, 0.6675], ["O", 0.2002, 0.5103, 0.9466], ["La", 0.3755, 0.8574, 0.7917], ["O", 0.2722, 0.0311, 0.6627], ["Hf", 0.3763, 0.5433, 0.8148], ["O", 0.3504, 0.3566, 0.9807], ["Hf", 0.6783, 0.1433, 0.9252], ["O", 0.2902, 0.0905, 0.8681], ["O", 0.37, 0.3659, 0.8553], ["O", 0.7248, 0.9794, 0.5757], ["O", 0.7657, 0.912, 0.8083], ["O", 0.5825, 0.7659, 0.9523], ["Hf", 0.8784, 0.7014, 0.6436], ["Hf", 0.3548, 0.7613, 0.5597], ["Hf", 0.6242, 0.9235, 0.855], ["O", 0.0308, 0.713, 0.5608], ["O", 0.3802, 0.3754, 0.464], ["O", 0.8842, 0.364, 0.4615], ["O", 0.7397, 0.7003, 0.4959], ["O", 0.6838, 0.7478, 0.6612], ["O", 0.6354, 0.4498, 0.5927], ["O", 0.8496, 0.5466, 0.8368], ["Hf", 0.5293, 0.3185, 0.6204], ["O", 0.1834, 0.931, 0.8055], ["O", 0.0718, 0.4033, 0.8566], ["La", 0.8611, 0.0807, 0.6491], ["O", 0.5509, 0.9964, 0.8013], ["Hf", 0.689, 0.5727, 0.8065], ["O", 0.8327, 0.4113, 0.6821], ["Hf", 0.8655, 0.823, 0.7595], ["Hf", 0.6322, 0.0934, 0.5339], ["O", 0.0403, 0.0186, 0.6859], ["O", 0.9995, 0.7107, 0.7826], ["O", 0.8017, 0.5621, 0.9392]]}, "structure_after_r2scan": {"lattice_angstrom": [[10.99, 0.0, 0.0], [0.0, 10.99, 0.0], [0.0, 0.0, 30.8]], "sites_fractional": [["Si", 0.9711, 0.9827, 0.4448], ["Si", 0.2755, 0.2692, 0.4472], ["Si", 0.978, 0.4659, 0.448], ["Si", 0.2805, 0.7706, 0.4468], ["Si", 0.4787, 0.977, 0.4391], ["Si", 0.7718, 0.2583, 0.4508], ["Si", 0.4802, 0.4759, 0.4494], ["Si", 0.7724, 0.7601, 0.4448], ["Ge", 0.1266, 0.3696, 0.4035], ["Si", 0.3747, 0.1272, 0.4009], ["Ge", 0.1242, 0.8716, 0.4058], ["Si", 0.3801, 0.6226, 0.404], ["Ge", 0.6246, 0.3672, 0.4066], ["Si", 0.8716, 0.125, 0.4015], ["Ge", 0.6236, 0.8619, 0.401], ["Si", 0.88, 0.6166, 0.4037], ["Si", 0.9998, 0.2479, 0.3571], ["Ge", 0.2471, 0.0008, 0.3571], ["Si", 0.0005, 0.7458, 0.3581], ["Ge", 0.2492, 0.5021, 0.3576], ["Si", 0.5018, 0.2481, 0.3571], ["Ge", 0.7472, 0.9986, 0.3564], ["Si", 0.4973, 0.7427, 0.3559], ["Ge", 0.7477, 0.4981, 0.3581], ["Si", 0.1236, 0.1264, 0.3122], ["Si", 0.3764, 0.3736, 0.3122], ["Si", 0.1236, 0.6264, 0.3122], ["Si", 0.3764, 0.8736, 0.3122], ["Si", 0.6236, 0.1264, 0.3122], ["Si", 0.8764, 0.3736, 0.3122], ["Si", 0.6236, 0.6264, 0.3122], ["Si", 0.8764, 0.8736, 0.3122], ["Si", 0.9986, 0.0014, 0.2686], ["Si", 0.2514, 0.2486, 0.2686], ["Si", 0.9986, 0.5014, 0.2686], ["Si", 0.2514, 0.7486, 0.2686], ["Si", 0.4986, 0.0014, 0.2686], ["Si", 0.7514, 0.2486, 0.2686], ["Si", 0.4986, 0.5014, 0.2686], ["Si", 0.7514, 0.7486, 0.2686], ["Ge", 0.1236, 0.3736, 0.224], ["Si", 0.3764, 0.1264, 0.224], ["Ge", 0.1236, 0.8736, 0.224], ["Si", 0.3764, 0.6264, 0.224], ["Ge", 0.6236, 0.3736, 0.224], ["Si", 0.8764, 0.1264, 0.224], ["Ge", 0.6236, 0.8736, 0.224], ["Si", 0.8764, 0.6264, 0.224], ["Si", 0.9986, 0.2486, 0.1784], ["Ge", 0.2514, 0.0014, 0.1784], ["Si", 0.9986, 0.7486, 0.1784], ["Ge", 0.2514, 0.5014, 0.1784], ["Si", 0.4986, 0.2486, 0.1784], ["Ge", 0.7514, 0.0014, 0.1784], ["Si", 0.4986, 0.7486, 0.1784], ["Ge", 0.7514, 0.5014, 0.1784], ["Si", 0.1236, 0.1264, 0.1338], ["Si", 0.3764, 0.3736, 0.1338], ["Si", 0.1236, 0.6264, 0.1338], ["Si", 0.3764, 0.8736, 0.1338], ["Si", 0.6236, 0.1264, 0.1338], ["Si", 0.8764, 0.3736, 0.1338], ["Si", 0.6236, 0.6264, 0.1338], ["Si", 0.8764, 0.8736, 0.1338], ["Si", 0.9995, 0.0065, 0.09], ["Si", 0.2511, 0.2536, 0.0909], ["Si", 0.0035, 0.4957, 0.0894], ["Si", 0.248, 0.7504, 0.0892], ["Si", 0.5072, 0.9973, 0.0914], ["Si", 0.748, 0.2524, 0.0865], ["Si", 0.4994, 0.5062, 0.0869], ["Si", 0.7492, 0.7456, 0.0915], ["Ge", 0.1014, 0.3449, 0.0438], ["Si", 0.3985, 0.1433, 0.0506], ["Ge", 0.1235, 0.8829, 0.0444], ["Si", 0.3694, 0.6311, 0.042], ["Ge", 0.6272, 0.3873, 0.0368], ["Si", 0.8761, 0.1233, 0.0431], ["Ge", 0.6003, 0.843, 0.0476], ["Si", 0.8841, 0.6323, 0.0468], ["Si", 0.9283, 0.2405, 0.9815], ["Ge", 0.2759, 0.0146, 0.0103], ["Si", 0.9786, 0.7769, 0.0014], ["Ge", 0.2408, 0.4785, 0.0053], ["Si", 0.4731, 0.2831, 0.9959], ["Ge", 0.7533, 0.961, 0.0128], ["Si", 0.4432, 0.7681, 0.9886], ["Ge", 0.7884, 0.5019, 0.9929], ["O", 0.6459, 0.7413, 0.8739], ["O", 0.409, 0.187, 0.6436], ["O", 0.5205, 0.3857, 0.6815], ["O", 0.7276, 0.205, 0.4986], ["Hf", 0.3582, 0.0646, 0.5929], ["O", 0.8872, 0.5693, 0.6197], ["Hf", 0.9798, 0.568, 0.5536], ["O", 0.1072, 0.4892, 0.5887], ["O", 0.7337, 0.1288, 0.7902], ["O", 0.9719, 0.1362, 0.8563], ["Hf", 0.032, 0.5348, 0.8167], ["O", 0.2265, 0.1967, 0.5847], ["O", 0.1179, 0.738, 0.6493], ["O", 0.5445, 0.528, 0.4934], ["O", 0.8231, 0.1874, 0.7079], ["O", 0.8116, 0.2094, 0.9475], ["O", 0.2481, 0.724, 0.4958], ["O", 0.5064, 0.0375, 0.8982], ["O", 0.7366, 0.7443, 0.5809], ["Hf", 0.9588, 0.3169, 0.7162], ["O", 0.2766, 0.2808, 0.7088], ["O", 0.5128, 0.505, 0.9252], ["O", 0.2108, 0.2117, 0.4889], ["O", 0.4703, 0.956, 0.6371], ["O", 0.5456, 0.5089, 0.8369], ["O", 0.5541, 0.1386, 0.7164], ["O", 0.5138, 0.2501, 0.9446], ["O", 0.9054, 0.3883, 0.9853], ["Hf", 0.3422, 0.968, 0.9147], ["O", 0.3446, 0.7166, 0.9474], ["Hf", 0.5887, 0.8556, 0.5976], ["O", 0.0348, 0.2377, 0.9436], ["Hf", 0.5529, 0.7348, 0.7167], ["O", 0.929, 0.9566, 0.7699], ["O", 0.1928, 0.6046, 0.7885], ["Hf", 0.0928, 0.9964, 0.8666], ["O", 0.8053, 0.5034, 0.5472], ["O", 0.8856, 0.2762, 0.5883], ["O", 0.4399, 0.6181, 0.694], ["O", 0.6629, 0.0228, 0.9712], ["O", 0.692, 0.6634, 0.7566], ["Hf", 0.2171, 0.2525, 0.6475], ["O", 0.8679, 0.8739, 0.4575], ["O", 0.5171, 0.7333, 0.5557], ["O", 0.198, 0.5461, 0.694], ["O", 0.9114, 0.7198, 0.7026], ["O", 0.0088, 0.466, 0.7505], ["Hf", 0.4018, 0.049, 0.6919], ["O", 0.9028, 0.8725, 0.6249], ["Hf", 0.0977, 0.9152, 0.6276], ["Hf", 0.786, 0.4098, 0.6101], ["Hf", 0.6712, 0.2962, 0.7042], ["O", 0.3808, 0.8795, 0.4622], ["O", 0.5515, 0.0431, 0.478], ["Hf", 0.181, 0.6679, 0.916], ["O", 0.6819, 0.389, 0.7598], ["O", 0.9946, 0.0339, 0.4937], ["La", 0.2243, 0.2847, 0.919], ["O", 0.3203, 0.4153, 0.6348], ["Hf", 0.8474, 0.0331, 0.8271], ["O", 0.9422, 0.8924, 0.8614], ["Hf", 0.2076, 0.5871, 0.6273], ["Hf", 0.3608, 0.4529, 0.7051], ["Hf", 0.6335, 0.0157, 0.7578], ["Hf", 0.0811, 0.6639, 0.7268], ["La", 0.0561, 0.2044, 0.537], ["O", 0.4459, 0.6865, 0.7803], ["O", 0.7304, 0.017, 0.8783], ["Hf", 0.6502, 0.6041, 0.5385], ["O", 0.4683, 0.8952, 0.7242], ["La", 0.2417, 0.2406, 0.789], ["O", 0.7186, 0.8947, 0.719], ["Hf", 0.0855, 0.006, 0.7407], ["La", 0.8544, 0.7327, 0.9051], ["La", 0.8876, 0.3551, 0.8937], ["La", 0.8839, 0.8863, 0.5413], ["Hf", 0.522, 0.3738, 0.8852], ["O", 0.1879, 0.8634, 0.8999], ["O", 0.1552, 0.8264, 0.7368], ["O", 0.0585, 0.1927, 0.7523], ["O", 0.365, 0.417, 0.7691], ["O", 0.667, 0.2626, 0.6333], ["O", 0.4216, 0.8373, 0.8698], ["O", 0.2401, 0.9205, 0.5783], ["O", 0.4884, 0.2058, 0.5657], ["O", 0.0289, 0.5121, 0.4946], ["O", 0.0112, 0.0366, 0.5858], ["O", 0.8641, 0.8587, 0.9807], ["Hf", 0.4896, 0.6721, 0.9032], ["O", 0.2529, 0.0843, 0.9584], ["O", 0.4676, 0.9581, 0.5534], ["O", 0.041, 0.629, 0.8745], ["O", 0.3105, 0.6784, 0.5891], ["O", 0.3885, 0.9117, 0.9819], ["O", 0.3185, 0.6151, 0.8713], ["O", 0.0386, 0.7211, 0.9572], ["O", 0.2799, 0.0509, 0.7425], ["O", 0.6806, 0.2883, 0.8789], ["O", 0.0438, 0.278, 0.6624], ["O", 0.1912, 0.5069, 0.9489], ["La", 0.3246, 0.866, 0.789], ["O", 0.2419, 0.0442, 0.6514], ["Hf", 0.3612, 0.554, 0.8117], ["O", 0.3487, 0.3591, 0.9842], ["Hf", 0.6581, 0.1329, 0.9233], ["O", 0.2547, 0.0939, 0.8766], ["O", 0.3623, 0.3421, 0.8574], ["O", 0.7006, 0.9982, 0.5749], ["O", 0.7226, 0.8857, 0.8054], ["O", 0.5611, 0.7489, 0.9567], ["Hf", 0.824, 0.7232, 0.6435], ["Hf", 0.3413, 0.7974, 0.5442], ["Hf", 0.5877, 0.9123, 0.8555], ["O", 0.013, 0.739, 0.5556], ["O", 0.3756, 0.3746, 0.4621], ["O", 0.8827, 0.355, 0.4623], ["O", 0.7358, 0.7152, 0.4937], ["O", 0.6393, 0.7545, 0.656], ["O", 0.6075, 0.4701, 0.5905], ["O", 0.8429, 0.5055, 0.8325], ["Hf", 0.5015, 0.336, 0.6166], ["O", 0.1493, 0.9881, 0.8073], ["O", 0.0869, 0.3816, 0.8457], ["La", 0.8588, 0.1036, 0.6366], ["O", 0.5035, 0.9865, 0.8034], ["Hf", 0.6924, 0.5234, 0.7985], ["O", 0.8108, 0.4045, 0.6786], ["Hf", 0.8339, 0.7996, 0.7586], ["Hf", 0.6056, 0.1066, 0.5324], ["O", 0.0257, 0.0042, 0.6795], ["O", 0.9664, 0.6902, 0.782], ["O", 0.7958, 0.5426, 0.9358]]}, "definitions": "The barrier for holes is the channel's valence edge less the insulator's, and that for electrons is the insulator's conduction edge less the channel's. By our own rule, the glass's valence edge passes over one filled level for every 20 anions, which in oxides usually puts it 0.2 to 0.7 eV under the highest, and with nitrogen can put it further. Its conduction edge passes over up to as many empty levels that are spread over fewer than ten atoms.", "run_times": ["r²SCAN and HSE06 on the channel's crystal in our DFT code (8 atoms): 120 s on 16 vCPUs (Intel Xeon).", "melt, quench and vibrations of the glass with PET-MAD, 6 runs (87 atoms): 775 to 842 s each on 4 vCPUs (Intel Xeon).", "r²SCAN relaxation of the glass in our DFT code, 6 runs (87 atoms): 113 to 552 s each on 16 vCPUs (AMD EPYC, Intel Xeon).", "levels of the glass in our DFT code, once with HSE06 and twice with dielectric-dependent PBE0, 6 runs (87 atoms): 281 to 565 s each on 16 vCPUs (AMD EPYC).", "melt and quench of the insulator on the channel with PET-MAD, 10 runs (220 atoms): 665 to 1,392 s each on 16 vCPUs (AMD EPYC, Intel Xeon).", "r²SCAN relaxation of the stack in our DFT code, 10 runs (220 atoms): 301 to 466 s each on 16 vCPUs (AMD EPYC, Intel Xeon)."]}